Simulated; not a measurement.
{"formula": "Au2I6Br", "space_group": "P-1", "property": "relaxed structure and formation energy", "method": {"name": "r²SCAN+rVV10", "program": "dft", "known_error": "On layered crystals in our tests, it missed measured formation enthalpies by 0.08 eV per atom and volumes by 1.9% on average. Its competing phases and elements may have used any of our builds. Put on one zero, their energies agreed within 0.13 meV per atom in nine of ten, but about one magnetic run in fifty ended in another state."}, "notes": ["The values with spin–orbit coupling rest on a further run, with no atom moved. All the others leave it out.", "The hull is built from a list of measured and predicted phases of these elements, in the same method. Most of those were relaxed by a learned potential and then loosely by DFT, which in a few left the potential's cell as it was.", "In our tests the cohesive energies of 22 transition metals missed by 0.4 eV per atom on average, and a compound carries its elements' errors in proportion.", "The states at the Fermi level are averaged over about 0.1 eV.", "A label such as I1 counts that element's sites, in the structure's order.", "The formation energy is relative to fcc Au, solid I₂ and solid Br₂.", "Our list of phases has no other structure of this formula, so none was compared."], "caution": "Some of these results are doubtful; see the notes after them.", "structure": {"cell": {"a": 4.49, "b": 8.725, "c": 8.991, "alpha": 95.78, "beta": 103.68, "gamma": 77.5}, "sites": [["Au", "2i", 0.18, 0.3498, 0.343], ["I", "2i", 0.3297, 0.0402, 0.2962], ["I", "2i", 0.0451, 0.6653, 0.3963], ["I", "2i", 0.4271, 0.393, 0.1081], ["Br", "1a", 0, 0, 0]], "relaxed_in": "r²SCAN+rVV10", "before_relaxation": {"source": "a calculated one from the Alexandria database", "space_group": "P-1", "cell": {"a": 5.062, "b": 9.097, "c": 9.192, "alpha": 91.82, "beta": 98.35, "gamma": 90.35}, "sites": [["Au", "2i", 0.1135, 0.3605, 0.3431], ["I", "2i", 0.0993, 0.068, 0.2986], ["I", "2i", 0.1296, 0.6562, 0.403], ["I", "2i", 0.3858, 0.4037, 0.1126], ["Br", "1a", 0, 0, 0]]}}, "values": {"formation_energy_eV_per_atom": -0.008, "energy_above_hull_meV_per_atom": 58, "cohesive_energy_eV_per_atom": 1.99, "band_gap_eV": 0.0, "states_at_fermi_level_per_eV_per_atom": 0.43, "unenhanced_sommerfeld_coefficient_mJ_per_K2_per_mol_of_atoms": 1.02, "density_g_per_cm3": 6.15, "volume_Å3_per_atom": 37.08, "magnetic_order": "none", "formation_energy_with_spin_orbit_eV_per_atom": 0.001, "band_gap_with_spin_orbit_eV": 0.0, "states_at_fermi_level_with_spin_orbit_per_eV_per_atom": 0.44, "dimensions_of_bonding": 2, "is_polar": false, "nearest_neighbours_Å": {"Au–I": 2.65, "I–Br": 2.75}, "neighbours": {"Au": "5 I (4 at 2.65 to 2.79 and 1 at 3.50 Å) [AuI₄ square, angles 85 to 94°; 1 more I at 3.69 Å]", "I1": "1 Au at 2.65 Å and 1 Br at 2.75 Å (Au–I–Br 101°)", "I2": "2 Au at 2.71 and 2.79 Å (95° apart)", "I3": "2 Au at 2.70 and 3.50 Å and 1 I at 3.09 Å", "Br": "2 I at 2.75 Å (180° apart)"}, "lowest_mixture_of_other_formulas": [{"formula": "AuI3", "space_group": "P2_1/c", "share_of_atoms": 0.63, "formation_energy_eV_per_atom": -0.049, "structure_is_by_analogy": true}, {"formula": "Au2I3Br3", "space_group": "P1", "share_of_atoms": 0.259, "formation_energy_eV_per_atom": -0.122, "structure_is_from": "our own calculations"}, {"formula": "I7Br", "space_group": "Cm", "share_of_atoms": 0.111, "formation_energy_eV_per_atom": -0.033, "structure_is_from": "our own calculations"}], "energy_above_that_mixture_meV_per_atom": 58}, "notes_on_the_results": {"notes": ["DFT reaches this structure both by itself and after a learned potential has taken the relaxation's first steps. No distortion of lower symmetry was looked for, except any that an order of spins or orbitals brings, so the crystal may be unstable against one.", "The crystal's relaxation moved far from the starting structure.", "The strongest bonds, judged by their lengths, form layers, and the shortest contact between those is Au–I at 3.50 Å.", "No lower state came from starting with parallel or opposed spins.", "In our runs, under 1% of the halogen-rich crystals that began from a measured structure were metals without moments. So the real crystal may distort, split its valences or take moments, and have a gap, though HSE06 seldom opened one in such a metal's own structure."]}, "run_times": {"relaxation_and_ground_state": ["The learned potential PET-MAD, first guess at the structure, which DFT may not use (9 atoms): 13 s on 4 vCPUs (AMD EPYC).", "r²SCAN+rVV10 single point, 19 runs: from 5 s (9 atoms, 72 k-points, light settings) to 29 s (18 atoms, 36 k-points, spin-polarised, light settings) on 16 vCPUs, summing to 4.8 min.", "r²SCAN+rVV10 single point (9 atoms, 24 k-points, spin-polarised): 30 s on 4 vCPUs (Intel Xeon).", "r²SCAN+rVV10 relaxation, 5 runs (9 atoms): from 22 s (144 k-points, 9 steps) to 46 s (96 k-points, 14 steps) on 16 vCPUs, summing to 2.9 min.", "r²SCAN+rVV10 single point with band energies (9 atoms, 162 k-points, bands at 394 k-points): 13 s on 16 vCPUs (AMD EPYC).", "r²SCAN+rVV10 single point with density of states (9 atoms, 72 k-points, 576-point k-mesh for the density of states): 8 s on 16 vCPUs (AMD EPYC).", "r²SCAN+rVV10+SOC single point with density of states (9 atoms, 72 k-points, 576-point k-mesh for the density of states): 1.8 min on 16 vCPUs (Intel Xeon).", "Together these used 2.7 vCPU-hours."]}}